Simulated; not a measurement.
{"formula": "Rb4(O2)3", "space_group": "Fdd2", "property": "orbital make-up of the electronic states", "method": {"name": "r²SCAN, with Löwdin's projections of the states", "program": "our DFT code", "known_error": "In our tests on 61 crystals, our DFT code and VASP agreed within 0.05 eV on a centre and 1 point on a share nine times in ten, but another choice of orbitals often changes a share by 10 to 60% of itself, and typically moves a centre by 0.1 eV, or by 0.3 for an early metal's d and 0.7 for a metal's p."}, "notes": ["Our DFT code projects the states on free atoms' orbitals, made orthogonal by Löwdin's method, and our own script averages over energy, so counts and shares are approximate.", "A shell's centre is the mean energy of the middle 80% of its filled states, over all its element's atoms, and its marks are the means around their 10% and 90% points. Its count includes its share of the bonds, so a formally empty shell has one too.", "What a shell has below the lowest energy that is counted, as in the 2s bands of N, O and F, is left out, so its count can be short.", "Energies are from the Fermi level, and states are counted down to −12 eV, or −17 for Rb 4p. A shell may have gaps between its marks, so its centre is a mean and needn't be a level. Weight in a distant band can pull a mark far out, and the centre too.", "Densities of states are of both spins, and are converged to about 5%, except beside narrow peaks and in dips. Those at the Fermi level are averaged over about 0.1 eV, so beside a steep edge they take in its tail.", "The empty d shell of Rb isn't projected on, though those of Ca, Sr and Ba are. So the other atoms' figures take in part of that weight, and can read up to about a fifth higher than they would beside one of those three.", "The rest of the states lies in shells that aren't named, such as most elements' outer s, or in no orbital, as between the atoms. Most metals' empty p shells aren't projected on, so their neighbours' counts and shares take in part of that weight.", "These states are calculated without spin–orbit coupling, which would split Rb 4p.", "The remaining notes are on the crystal's structure and ground state.", "r²SCAN can give a metal moments that are too large, or that the real one lacks, and can choose the wrong order."], "caution": "The crystal's structure or ground state is in some doubt; see the notes after the results.", "structure": {"cell": {"a": 11.68, "b": 14.328, "c": 9.551}, "sites": [["Rb", "16b", 0.046, 0.1298, 0], ["Rb", "16b", 0.104, 0.3998, 0.8867], ["O", "8a", 0, 0, 0.6168], ["O", "8a", 0, 0, 0.7626], ["O", "16b", 0.0285, 0.2434, 0.2609], ["O", "16b", 0.0927, 0.2167, 0.3749]], "relaxed_in": "r²SCAN", "starting_structure": "a calculated one from the Materials Project"}, "values": {"filled_shells": {"Rb 4p": {"electrons_per_atom": 6.0, "centre_eV": -11.1, "lower_mark_eV": -11.5, "upper_mark_eV": -10.8}, "O 2p": {"electrons_per_atom": 4.4, "centre_eV": -4.05, "lower_mark_eV": -6.5, "upper_mark_eV": -0.5}}, "states_at_the_fermi_level_per_eV_per_atom": 0.41, "mean_states_per_eV_per_atom_in_ranges_from_the_fermi_level": {"−1.5 to 0 eV": 0.53, "−0.3 to 0 eV": 0.34, "0 to 0.3 eV": 0.45, "0 to 1.5 eV": 0.13}, "shares_at_the_fermi_level_percent": {"O 2p": 95, "the rest": 5}, "states_at_the_fermi_level_per_eV_per_atom_of_its_element": {"O 2p": 0.65}}, "ground_state": {"method": "r²SCAN", "program": "our DFT code", "energy_above_hull_meV_per_atom": 0, "magnetic_order": "ferromagnetic", "kind_of_order_is_decided_in_this_method": false}, "notes_on_the_results": {"notes": ["Within 1.5 eV of the Fermi level the density of states, per eV and atom and averaged over about 0.1 eV, is highest (1.03) at −0.65 eV. It stays above half of that from −0.97 to −0.38 eV. Within 1.5 eV of the Fermi level it is lowest (0.000) at the upper end of that range.", "The remaining notes are on the crystal's structure and ground state.", "The crystal's relaxation began in space group I-42d with 20 atoms in the primitive cell, and didn't keep that symmetry.", "The magnetic order is undecided, since an order that lay near or below parallel spins in rougher runs has no final run on this structure.", "The crystal's O₂ or O₃ groups have unpaired electrons, which r²SCAN spreads into a band. The superoxides of K, Rb and Cs are really insulators (Kováčik et al., 2012, arXiv:1206.1423), and this crystal may well be one too."]}, "run_times": {"this_property": ["Our DFT code, r²SCAN single point with density of states (40 atoms, 75 k-points, 405-point k-mesh for the density of states, spin-polarised): 12 min on 16 vCPUs (AMD EPYC)."]}}